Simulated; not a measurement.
{"formula": "(NH4)2Ni(SO4)2·6H2O", "space_group": "P2_1/c", "property": "magnetic ground state among collinear orders", "method": {"name": "r²SCAN+U+rVV10 (U = 2.4 eV on Ni)", "program": "dft", "known_error": "On oxides and halides with a U in our tests, it told rightly whether a magnet has a net moment or is an antiferromagnet in 158 of 184, missed measured ordered moments by 0.3 μB on average, and gave an order to 10 of 11 that really have none. Its competing phases and elements may have used any of our builds. Put on one zero, their energies agreed within 0.13 meV per atom in nine of ten, but about one magnetic run in fifty ended in another state."}, "notes": ["The moments are spins alone, and a site's is that within a sphere whose radius is about 0.4 of its atom's shortest bond.", "In our tests on oxides of divalent Mn or Ni, the gap in r²SCAN with a U was mostly too narrow, by up to 1.8 eV."], "caution": "Some of these results are doubtful; see the notes after them.", "values": {"magnetic_order": "ferromagnetic", "kind_of_order_is_decided_in_this_method": false, "net_moment_μB_per_formula_unit": 2.0, "magnetisation_T": 0.072, "site_moments_μB": {"Ni": 1.73}}, "structure": {"cell": {"a": 6.224, "b": 12.199, "c": 8.986, "beta": 107.29}, "sites": [["N", "4e", 0.356, 0.1602, 0.6447], ["H", "4e", 0, 0.1877, 0.8616], ["H", "4e", 0.0558, 0.5958, 0.7667], ["H", "4e", 0.0908, 0.1185, 0.2578], ["H", "4e", 0.1924, 0.1703, 0.5767], ["H", "4e", 0.3167, 0.0868, 0.2216], ["H", "4e", 0.3213, 0.6456, 0.5252], ["H", "4e", 0.3416, 0.5546, 0.4097], ["H", "4e", 0.3803, 0.079, 0.6783], ["H", "4e", 0.392, 0.2095, 0.7413], ["H", "4e", 0.4576, 0.1811, 0.5768], ["Ni", "2a", 0, 0, 0], ["S", "4e", 0.2644, 0.629, 0.0848], ["O", "4e", 0.0402, 0.1131, 0.8396], ["O", "4e", 0.0549, 0.6743, 0.1082], ["O", "4e", 0.1597, 0.109, 0.174], ["O", "4e", 0.2137, 0.559, 0.946], ["O", "4e", 0.3037, 0.5664, 0.5067], ["O", "4e", 0.3884, 0.5641, 0.2242], ["O", "4e", 0.4117, 0.722, 0.0684]], "relaxed_in": "r²SCAN+U+rVV10 (U = 2.4 eV on Ni)", "starting_structure": "a measured one from the Crystallography Open Database"}, "ground_state": {"method": "r²SCAN+U+rVV10", "program": "dft", "energy_above_hull_meV_per_atom": 0}, "notes_on_the_results": {"notes": ["The lowest orders that were compared lie within 1 meV per magnetic atom of each other, so in this method the crystal would order only below about 10 K, if at all, unless other pairs of spins couple more strongly.", "The magnetic order is undecided, since the lowest states are too close to rank with confidence. One of them has opposed spins and no net moment, and the values are for another.", "This is the lowest state found from seven collinear starts. With the full k-points, and relaxed only where that promised a gain, the best other state, in which the share of Ni–Ni pairs that are opposed is none at 6.22 Å and all at 7.58 Å, lies within 0.1 meV per Ni of it."]}}